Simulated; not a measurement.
{"formula": "Bi3Al5O12", "space_group": "Ia-3d", "property": "relaxed structure and formation energy", "method": {"name": "r²SCAN", "program": "dft", "known_error": "On oxides and halides in our tests, it missed measured formation enthalpies by 0.07 eV per atom and volumes by 1% on average. Its competing phases and elements may have used one too. Put on one zero, their energies agreed within 0.13 meV per atom in nine of ten, but about one magnetic run in fifty ended in another state."}, "notes": ["A learned potential took the relaxation's first steps, and DFT finished it. No distortion of lower symmetry was looked for, except any that an order of spins or orbitals brings, so the crystal may be unstable against one.", "The values with spin–orbit coupling rest on a further run, with no atom moved. All the others leave it out. In our tests on four compounds of Pb, formation energies lay 0.12 eV per atom below measured enthalpies on average without the coupling, and 0.03 below with it.", "The hull is built from a list of measured and predicted phases of these elements, in the same method. Most of those were relaxed by a learned potential and then loosely by DFT, which in a few left the potential's cell as it was.", "Without spin–orbit coupling, which lowers free atoms of Tl, Pb, Bi and Po, the cohesive energy is too high.", "A label such as Al1 counts that element's sites, in the structure's order.", "The formation energy is relative to rhombohedral Bi, fcc Al and O₂ molecules.", "Our list of phases has no other structure of this formula, so none was compared.", "With spin–orbit coupling a gap in r²SCAN is usually too narrow, so it needn't be nearer the real one than the gap without."], "caution": "Some of these results are doubtful; see the notes after them.", "values": {"formation_energy_eV_per_atom": -2.516, "energy_above_hull_meV_per_atom": 59, "cohesive_energy_eV_per_atom": 5.46, "band_gap_eV": 3.65, "gap_is_direct": false, "least_direct_gap_eV": 3.87, "density_g_per_cm3": 6.86, "volume_Å3_per_atom": 11.54, "magnetic_order": "none", "formation_energy_with_spin_orbit_eV_per_atom": -2.437, "band_gap_with_spin_orbit_eV": 3.12, "least_direct_gap_with_spin_orbit_eV": 3.26, "dimensions_of_bonding": 3, "is_polar": false, "nearest_neighbours_Å": {"Al–O": 1.78, "Bi–O": 2.4}, "neighbours": {"Bi": "8 O (4 at 2.40 and 4 at 2.55 Å)", "Al1": "6 O at 1.93 Å [AlO₆ octahedron]", "Al2": "4 O at 1.78 Å [AlO₄ tetrahedron, angles 103 to 113°]", "O": "2 Al at 1.78 and 1.93 Å (135° apart) and 2 Bi at 2.40 and 2.55 Å"}, "shortest_distances_of_other_pairs_Å": {"Bi–Al": 3.07, "Al–Al": 3.43, "Bi–Bi": 3.76}, "lowest_mixture_of_other_formulas": [{"formula": "Bi2Al4O9", "space_group": "Pbam", "share_of_atoms": 0.938, "formation_energy_eV_per_atom": -2.661, "structure_is_from": "the Materials Project"}, {"formula": "Bi2O3", "space_group": "P2_1/c", "share_of_atoms": 0.062, "formation_energy_eV_per_atom": -1.284, "structure_is_from": "the Materials Project"}], "energy_above_that_mixture_meV_per_atom": 59}, "structure": {"cell": {"a": 12.269}, "sites": [["Bi", "24c", 0.125, 0, 0.25], ["Al", "16a", 0, 0, 0], ["Al", "24d", 0.375, 0, 0.25], ["O", "96h", 0.0343, 0.0464, 0.6468]], "relaxed_in": "r²SCAN", "before_relaxation": {"source": "a calculated one from the Alexandria database", "space_group": "Ia-3d", "cell": {"a": 12.373}, "sites": [["Bi", "24c", 0.125, 0, 0.25], ["Al", "16a", 0, 0, 0], ["Al", "24d", 0.375, 0, 0.25], ["O", "96h", 0.0341, 0.0465, 0.6469]]}}, "notes_on_the_results": {"notes": ["Through its 8 O, Bi shares edges with 4 Bi and 6 Al, and corners with 4 Al. Through its 6 O, Al1 shares edges with 6 Bi, and corners with 6 Al (Al–O–Al 135°). Through its 4 O, Al2 shares edges with 2 Bi, and corners with 4 Bi and 4 Al (Al–O–Al 135°).", "No moments survive from a start with parallel spins.", "The band gap is indirect, from Γ to H. The least direct gap lies at Γ.", "Its band edges weren't searched for again with spin–orbit coupling, so its gap with that may be too wide.", "Without spin–orbit coupling, a wide gap in r²SCAN of an oxide of Bi is typically within about 10% of the measured edge of absorption."]}, "run_times": {"relaxation_and_ground_state": ["The learned potential PET-MAD, first guess at the structure, which DFT may not use (80 atoms): 14 s on 4 vCPUs (AMD EPYC).", "r²SCAN single point, 2 runs (80 atoms): 21 s (3×3×3 k-mesh, spin-polarised) and 22 s (4×4×4 k-mesh) on 16 vCPUs (AMD EPYC).", "r²SCAN single point (80 atoms, 2×2×2 k-mesh): 45 s on 4 vCPUs (AMD EPYC).", "r²SCAN relaxation (80 atoms, 3×3×3 k-mesh, 4 steps): 16 s on 16 vCPUs (AMD EPYC).", "r²SCAN single point with band energies, 2 runs (80 atoms, 3×3×3 k-mesh): 14 s (bands at 4 k-points) and 15 s (bands at 8 k-points) on 16 vCPUs (AMD EPYC).", "r²SCAN+SOC single point with band energies (80 atoms, 2×2×2 k-mesh, bands at 6 k-points): 48 s on 16 vCPUs (AMD EPYC).", "Together these used 40 vCPU-minutes."]}}